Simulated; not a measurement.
{"formula": "C6HN2OS4", "space_group": "Fdd2", "property": "magnetic ground state among collinear orders", "method": {"name": "r²SCAN+rVV10", "program": "dft", "known_error": "On metals with no moment on V to Ni or in an f shell in our tests, it told rightly whether a magnet has a net moment or is an antiferromagnet in 4 of 7, gave moments to 7 of 18 that have no magnetic order, and made weak magnets' moments several times too large. Its competing phases and elements may have used any of our builds. Put on one zero, their energies agreed within 0.13 meV per atom in nine of ten, but about one magnetic run in fifty ended in another state."}, "notes": ["The moments are spins alone, and a site's is that within a sphere whose radius is about 0.4 of its atom's shortest bond.", "A label such as C5 counts that element's sites, in the structure's order.", "The polarisation is averaged over about 0.1 eV.", "Without a U, r²SCAN+rVV10 can turn an insulating salt or complex with moments into a metal.", "r²SCAN+rVV10 can give a metal moments that are too large, or that the real one lacks, and can choose the wrong order."], "caution": "Some of these results are doubtful; see the notes after them.", "values": {"magnetic_order": "ferromagnetic", "kind_of_order_is_decided_in_this_method": false, "net_moment_μB_per_formula_unit": 1.0, "magnetisation_T": 0.062, "site_moments_μB": {"C5": 0.03, "O": 0.05, "N1": 0.11, "N2": 0.1, "S1": 0.03}, "spin_polarisation_at_fermi_level_percent": 99, "whole_band_gap_of_the_insulating_spin_eV": 1.39, "list_of_orders": [{"order": "parallel spins", "energy_meV_per_magnetic_atom": 0}, {"order": "no moments", "energy_meV_per_magnetic_atom": 27}]}, "structure": {"cell": {"a": 26.401, "b": 29.541, "c": 3.865}, "sites": [["C", "16b", 0.0337, 0.1853, 0], ["C", "16b", 0.0522, 0.2283, 0.0763], ["C", "16b", 0.0619, 0.1525, 0.8059], ["C", "16b", 0.1006, 0.2392, 0.9602], ["C", "16b", 0.1117, 0.1635, 0.6646], ["C", "16b", 0.1191, 0.4581, 0.0133], ["H", "16b", 0.0301, 0.252, 0.2269], ["O", "16b", 0.1144, 0.3876, 0.7192], ["N", "16b", 0.0407, 0.1122, 0.7537], ["N", "16b", 0.0732, 0.4713, 0.915], ["S", "16b", 0.015, 0.3963, 0.4159], ["S", "16b", 0.0255, 0.3324, 0.6323], ["S", "16b", 0.0569, 0.0218, 0.5219], ["S", "16b", 0.1218, 0.0409, 0.7885]], "relaxed_in": "r²SCAN+rVV10", "starting_structure": "a measured one from the Crystallography Open Database"}, "ground_state": {"method": "r²SCAN+rVV10", "program": "dft", "energy_above_hull_meV_per_atom": 340}, "notes_on_the_results": {"notes": ["By their coarse meshes of k-points, the list's energies can be several meV off.", "Its volume ends 14% smaller than in the measured structure from which it began. The calculation leaves out thermal and zero-point expansion.", "The magnetic order is undecided, since a rougher run with opposed spins, which are slight within the atomic spheres, ended near or below parallel spins and wasn't followed up. The values are for the lowest of the other states.", "No state is clearly lower than this one, of those found from seven collinear starts. The list's distances and energies, per N, are from rougher runs with fewer k-points, on the structure relaxed from parallel spins. With the two compared states relaxed and with the full k-points, the best other state lies 21 meV per N higher. Most of the moment lies outside the spheres of the atoms that count as magnetic, so these energies aren't couplings between those atoms' spins. One rougher run, whose opposed spins are slight within the atomic spheres, ended 1.4 meV per N above parallel spins, and isn't counted among the other states. So parallel spins may lead by less or not at all.", "The ground state's Fermi level lies about 0.4 eV above a gap of about 0.8 eV, with 4 electrons between them for every 56 atoms. It is a half-metal, with its gap in the minority spin."]}}